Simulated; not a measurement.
{"formula": "Cu2CoF8", "space_group": "P-1", "property": "band gap", "method": {"name": "HSE06, without phonons or spin–orbit coupling", "program": "dft", "known_error": "In our tests on 44 magnetic insulators of 3d metals, HSE06 missed the measured gap, mostly an edge of absorption, by 0.7 eV on average, and was usually too wide."}, "notes": ["Whether the gap is direct is judged in the zone of the magnetic cell, which is twice as large as the crystal's primitive cell and folds its bands.", "HSE06 can hold up moments and open a false gap in a compound that is really a metal, as many with one d electron or a mixed valence are.", "The remaining notes are on the crystal's structure and ground state.", "r²SCAN+U+rVV10 can choose the wrong magnetic order, or give one to a crystal that really has none.", "With a U, an order of the d orbitals can distort a crystal far more than it really does."], "values": {"band_gap_eV": 0.77, "gap_type": "direct", "least_direct_gap_eV": 0.77, "sizes_of_the_largest_moments_within_atomic_spheres_μB": {"Co": 3.16, "Cu": 1.06, "F": 0.19}}, "structure": {"cell": {"a": 4.78, "b": 5.124, "c": 5.426, "alpha": 88.77, "beta": 76.38, "gamma": 84.8}, "sites": [["Cu", "2i", 0.4795, 0.2718, 0.3601], ["Co", "1a", 0, 0, 0], ["F", "2i", 0.2223, 0.1422, 0.1892], ["F", "2i", 0.2455, 0.6786, 0.9607], ["F", "2i", 0.271, 0.6042, 0.4588], ["F", "2i", 0.2868, 0.0791, 0.6803]], "relaxed_in": "r²SCAN+U+rVV10 (U = 2.3 eV on Co)", "starting_structure": "a calculated one from the Alexandria database"}, "ground_state": {"method": "r²SCAN+U+rVV10", "program": "dft", "energy_above_hull_meV_per_atom": 62, "band_gap_eV": 0.31, "magnetic_order": "antiferromagnetic"}, "notes_on_the_results": {"notes": ["The remaining notes are on the crystal's structure and ground state.", "The crystal's relaxation began in space group C2/m with 11 atoms in the primitive cell, and didn't keep that symmetry."]}, "run_times": {"this_property": ["HSE06 single point with band energies, 2 runs (22 atoms, 36 k-points, bands at 6 k-points, spin-polarised): 78 to 91 s each on 16 vCPUs (AMD EPYC).", "PBEsol+U single point, 2 runs (22 atoms, 12 k-points, spin-polarised): 10 to 12 s each on 4 vCPUs (AMD EPYC).", "PBEsol+U search for the lowest filling of the orbitals (22 atoms, 12 k-points, spin-polarised, light settings): 67 s on 4 vCPUs (AMD EPYC).", "Together these used 51 vCPU-minutes."]}}